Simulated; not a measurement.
{"formula": "GdPdIn2", "space_group": "Cmcm", "property": "magnetic ground state among collinear orders", "method": {"name": "r²SCAN", "program": "dft", "known_error": "On compounds whose moments are Gd's in our tests, it told rightly whether a magnet has a net moment or is an antiferromagnet in 74 of 88, and gave a net moment to 14 of the 68 antiferromagnets. Its competing phases and elements may have used any of our builds. Put on one zero, their energies agreed within 0.13 meV per atom in nine of ten, but about one magnetic run in fifty ended in another state."}, "notes": ["The moments are spins alone, and a site's is that within a sphere whose radius is about 0.4 of its atom's shortest bond.", "r²SCAN can choose the wrong magnetic order in a metal."], "caution": "Some of these results are doubtful; see the notes after them.", "structure": {"cell": {"a": 4.548, "b": 10.601, "c": 7.398}, "sites": [["Gd", "4c", 0, 0.0736, 0.25], ["Pd", "4c", 0, 0.7926, 0.25], ["In", "8f", 0, 0.3618, 0.0494]], "relaxed_in": "r²SCAN", "starting_structure": "a calculated one from the Alexandria database"}, "values": {"magnetic_order": "ferromagnetic", "kind_of_order_is_decided_in_this_method": true, "net_moment_μB_per_formula_unit": 7.41, "magnetisation_T": 0.97, "site_moments_μB": {"Gd": 7.15, "Pd": -0.03}, "spin_polarisation_at_fermi_level_percent": -31, "list_of_orders": [{"order": "parallel spins", "energy_meV_per_magnetic_atom": 0}, {"order": "spins opposed in none of the Gd–Gd pairs at 4.01 Å, none at 4.55 Å, all at 5.73 Å and all at 5.77 Å", "energy_meV_per_magnetic_atom": 13.5}, {"order": "spins opposed in half of the Gd–Gd pairs at 4.01 Å, all at 4.55 Å, half at 5.73 Å and half at 5.77 Å", "energy_meV_per_magnetic_atom": 14.0}, {"order": "spins opposed in none of the Gd–Gd pairs at 4.01 Å, half at 4.55 Å, 1/4 at 5.73 Å and 1/4 at 5.77 Å", "energy_meV_per_magnetic_atom": 14.2}, {"order": "spins opposed in all of the Gd–Gd pairs at 4.01 Å, all at 4.55 Å, half at 5.73 Å and half at 5.77 Å", "energy_meV_per_magnetic_atom": 22}]}, "ground_state": {"method": "r²SCAN", "program": "dft", "energy_above_hull_meV_per_atom": 0}, "notes_on_the_results": {"notes": ["By their coarse meshes of k-points, the list's energies can be several meV off.", "The polarisation is averaged over about 0.1 eV, and is negative since it favours the minority spin.", "Learned potentials relaxed some other structures of this formula and put them higher, and DFT didn't calculate them, so one may still be lower.", "This is the lowest state found from ten collinear starts. The list's distances and energies, per Gd, are from rougher runs with fewer k-points, on the structure relaxed from parallel spins. With the two compared states relaxed and with the full k-points, the best other state lies 12.0 meV per Gd higher. The list leaves out further states, from +14.6 up."]}}